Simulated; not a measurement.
{"formula": "Li2LaPuF8", "space_group": "I-4", "property": "band gap", "method": {"name": "HSE06, without phonons or spin–orbit coupling", "program": "dft", "known_error": "We have no test on such magnets, and in our tests on four magnetic dioxides of actinides HSE06 missed the measured gap by 0.3 eV on average."}, "notes": ["Spin–orbit coupling, which is left out, splits a partly filled f shell, and may change this gap markedly.", "Coordinates of k are in the reciprocal axes of the conventional cell.", "The remaining notes are on the crystal's structure and ground state.", "A partly filled 5f shell has several states in r²SCAN, and a calculation can end in one that is up to 0.1 eV per atom above the lowest, with another gap and another ranking of the magnetic orders.", "r²SCAN puts the filled 5f levels of plutonium too high and the empty ones too low, so the real gap may be much wider than r²SCAN's, as it was by 1.5 to 2 eV in our tests of three dioxides.", "r²SCAN can choose the wrong magnetic order, or give one to a crystal that really has none."], "caution": "The crystal's structure or ground state is in some doubt; see the notes after the results.", "values": {"band_gap_eV": 3.71, "gap_type": "direct", "valence_top_at": "zone-boundary point k = (0.5, 0, 0.5)", "conduction_bottom_at": "zone-boundary point k = (0.5, 0, 0.5)", "least_direct_gap_eV": 3.71, "band_gap_with_spin_orbit_eV": null}, "structure": {"cell": {"a": 5.293, "c": 11.52}, "sites": [["Li", "2a", 0, 0, 0], ["Li", "2c", 0, 0.5, 0.25], ["La", "2b", 0, 0, 0.5], ["Pu", "2d", 0, 0.5, 0.75], ["F", "8g", 0.1522, 0.2702, 0.9176], ["F", "8g", 0.1578, 0.7717, 0.3301]], "relaxed_in": "r²SCAN", "starting_structure": "a calculated one from the Alexandria database"}, "ground_state": {"method": "r²SCAN", "program": "dft", "energy_above_hull_meV_per_atom": 46, "band_gap_eV": 1.01, "band_gap_with_spin_orbit_eV": 0.85, "magnetic_order": "ferromagnetic", "kind_of_order_is_decided_in_this_method": false}, "notes_on_the_results": {"notes": ["Both edges belong to the majority spin.", "The valence bands are as high at the zone-boundary point k = (0.5, 0.5, 0), to within 0.01 eV.", "The conduction bands are as low at the zone-boundary point k = (0, 0, 1), to within 0.01 eV.", "HSE06 with spin–orbit coupling isn't set up here for magnets. The change that the coupling makes in r²SCAN would leave a gap of 3.55 eV, but what it does to this partly filled shell there needn't hold in HSE06.", "The remaining notes are on the crystal's structure and ground state.", "The ground state's moments on plutonium are the spins alone, without the orbital moments that spin–orbit coupling brings. The real moments on plutonium, and their order, may be quite different, or they may vanish.", "The magnetic order is undecided, since the lowest states are too close to rank with confidence.", "A distortion to a lower symmetry strains the crystal by up to 0.4% and shifts atoms by up to 0.03 Å, which is averaged out in the structure that is given.", "A run with spin–orbit coupling can settle in several states, so it was started both afresh and from the saved density of a run without the coupling. The start from the density gives the values with the coupling, since it ended 179 meV per Pu atom below the fresh start, which had a gap of 0.16 eV. These starts can't rule out a still lower state. Each run that read the density was on the DFT code, and its time includes a repeat of the run that saved it."]}, "run_times": {"this_property": ["HSE06 single point with band energies, 2 runs (12 atoms, 45 k-points, bands at 7 k-points, spin-polarised): 4.6 to 5.9 min each on 16 vCPUs (Intel Xeon).", "PBEsol+U single point, 2 runs (12 atoms, 16 k-points, spin-polarised): 15 to 25 s each on 4 vCPUs (Intel Xeon).", "PBEsol+U search for the lowest filling of the orbitals (12 atoms, 16 k-points, spin-polarised, light settings): 45 s on 4 vCPUs (Intel Xeon).", "Together these used 2.9 vCPU-hours."]}}